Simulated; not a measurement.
{"formula": "BaCaMg2Ni", "space_group": "P4/mmm", "property": "Bader charges", "method": {"name": "r²SCAN, with Bader's analysis of the density", "program": "our DFT code", "known_error": "In our tests on over 100 crystals, our DFT code's and VASP's mean charges of an element differed by 0.01 e in the median, and by about 0.3 e at most, in perchlorates, where our DFT code's match a calculation with all the electrons."}, "notes": ["A Bader charge is not an oxidation state: in a salt it's usually smaller, and in an alloy it also counts how the atoms share the space.", "Our own script averages the atoms' charges, and gives any maximum of the density on a bond between two like atoms of a non-metal or metalloid to those atoms.", "Electrons between the atoms, as in an electride, count as an atom's unless the density has a maximum there.", "The remaining notes are on the crystal's structure and ground state.", "r²SCAN can give a metal moments that are too large, or that the real one lacks, and can choose the wrong order."], "structure": {"cell": {"a": 5.237, "c": 5.266}, "sites": [["Ba", "1a", 0, 0, 0], ["Ca", "1c", 0.5, 0.5, 0], ["Mg", "2e", 0, 0.5, 0.5], ["Ni", "1d", 0.5, 0.5, 0.5]], "relaxed_in": "r²SCAN", "starting_structure": "a calculated one from the Alexandria database"}, "values": {"mean_charges_e": {"Ba": 0.83, "Ca": 1.12, "Mg": 0.86, "Ni": -3.66}, "mean_basin_volumes_Å3": {"Ba": 35.5, "Ca": 17.9, "Mg": 17.4, "Ni": 56.2}}, "ground_state": {"method": "r²SCAN", "program": "our DFT code", "energy_above_hull_meV_per_atom": 89, "magnetic_order": "ferromagnetic"}, "run_times": {"this_property": ["Our DFT code, r²SCAN single point with Bader charges, 2 runs (5 atoms, 588 k-points, spin-polarised): 94 s to 1.7 min each on 4 vCPUs (Intel Xeon)."]}}